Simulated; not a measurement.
{"formula": "BiOF", "space_group": "P4/nmm", "property": "core-level shift in X-ray photoemission", "of": {"line": "O 1s", "reference": "IrO₂, in space group 136"}, "method": {"name": "r²SCAN without spin–orbit coupling, with a core electron taken out of one atom in a supercell of 48 atoms, and the valence electrons relaxed (ΔSCF). Our own script subtracts the reference crystal's result", "program": "VASP 6.6.1, with our DFT code and pydefect 0.10.1 for a charged supercell's images", "known_error": "In our tests on 16 lines of oxides with a gap, 11 shifts were 0.4 to 1.5 eV above the measured ones, by 1.1 on average, and the others, which were Ti's and those of the narrow-gap Bi₂O₂Se, were up to 0.8 below them."}, "notes": ["The hole leaves the supercell charged. The screening part includes a correction of +0.52 eV for its periodic images, with the electrons' permittivity of 4.0 to 4.9 that our DFT code gives in r²SCAN.", "Counted from the valence band's top, as the known error's measurements of such crystals are too, a shift tells as much of that top as of the atom's charge. Counted from the Fermi level, as most spectra are, the line would lie higher by up to that top's real distance from the conduction band. The top is r²SCAN's, whose error differs between kinds of state, so a small shift between two crystals with unlike tops may be the functional's.", "A positive shift is a higher binding energy than the reference's. The initial-state part is from the level's depth in the ground state, and the screening part is positive where the hole is screened less well than in the reference. Satellites, vibrations and surfaces are left out.", "The level's depth is from the crystal's own cell, and the screening part from two runs of the supercell with the same settings, with the hole and without. There the hole's atom is a species of its own, and the others may have softer PAW files.", "The reference was calculated at its measured structure.", "The remaining notes are on the crystal's structure and ground state.", "With spin–orbit coupling a gap in r²SCAN is usually too narrow, so it needn't be nearer the real one than the gap without."], "structure": {"origin_choice": 2, "cell": {"a": 3.741, "c": 6.217}, "sites": [["Bi", "2c", 0.25, 0.25, 0.2077], ["O", "2a", 0.75, 0.25, 0], ["F", "2c", 0.25, 0.25, 0.6531]], "relaxed_in": "r²SCAN", "starting_structure": "a measured one from the Crystallography Open Database"}, "values": {"binding_energy_from_the_valence_band_top_eV": 527.95, "binding_energy_shift_eV": -2.05, "initial_state_part_eV": -3.06, "screening_part_eV": 1.01, "counted_from": "the valence band's top", "reference_counted_from": "the Fermi level"}, "ground_state": {"method": "r²SCAN", "program": "our DFT code", "energy_above_hull_meV_per_atom": 0, "magnetic_order": "none"}, "notes_on_the_results": {"notes": ["The remaining notes are on the crystal's structure and ground state.", "Without spin–orbit coupling, a wide gap in r²SCAN of an oxide of Bi is typically within about 10% of the measured edge of absorption."]}, "run_times": {"this_property": ["Our DFT code, r²SCAN DFPT permittivity and Born charges with their ground state (6 atoms, 100 k-points, further k-points of its own for the field's response): 9 s on 4 vCPUs (AMD EPYC).", "pydefect, image-charge correction: 1 s on 4 vCPUs (Intel Xeon).", "Its runs, timed or not, include those on its reference."]}}